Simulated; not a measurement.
{"formula": "Rb2S2", "space_group": "Immm", "property": "effective masses", "method": {"name": "r²SCAN+rVV10 without spin–orbit coupling or phonons, as the bare bands' conductivity masses, averaged over each edge's carriers at 300 K", "program": "The DFT code and BoltzTraP2 26.3.1", "known_error": "In our tests against HSE06 with spin–orbit coupling, r²SCAN's mean masses were 8% off for the electrons of 12 semiconductors and 13% off for the holes of nine, which were mostly too light."}, "notes": ["A carrier's mass is the harmonic mean over directions.", "The distance to the next band is the least at one k-point, among the states within 0.1 eV of the edge.", "Coordinates of k are in the reciprocal axes of the conventional cell.", "The remaining notes are on the crystal's structure and ground state.", "A real form can lie above another if it is made at high pressure or temperature. DFT can also misrank two forms, as r²SCAN puts rutile above anatase, and hcp Co above bcc.", "The gap in r²SCAN+rVV10 is typically 20 to 30% too narrow, by our tests."], "structure": {"cell": {"a": 4.942, "b": 6.856, "c": 8.585}, "sites": [["Rb", "4i", 0, 0, 0.2729], ["S", "4g", 0, 0.3453, 0]], "relaxed_in": "r²SCAN+rVV10", "starting_structure": "a calculated one from the Materials Project"}, "values": {"electron_mass_mₑ": 0.7, "electron_masses_by_direction_mₑ": {"along b": 0.43, "along a": 0.91, "along c": 1.2}, "electron_density_of_states_mass_mₑ": 1.2, "effective_density_of_conduction_states_at_300_K_per_cm3": 3.2e+19, "conduction_bottom_at": "near k = (0, 0.5, 0)", "distance_to_the_next_conduction_band_eV": 1.68, "hole_mass_mₑ": 2.4, "hole_masses_by_direction_mₑ": {"along a": 1.6, "along b": 3.0, "along c": 3.4}, "hole_density_of_states_mass_mₑ": 2.4, "effective_density_of_valence_states_at_300_K_per_cm3": 9.1e+19, "valence_top_at": "zone-boundary point k = (0, 0, 1)", "distance_to_the_next_valence_band_eV": 0.11}, "ground_state": {"method": "r²SCAN+rVV10", "program": "dft", "energy_above_hull_meV_per_atom": 15, "magnetic_order": "none"}, "notes_on_the_results": {"notes": ["The remaining notes are on the crystal's structure and ground state.", "The crystal lies 15 meV per atom above another structure of this formula, one built by analogy with a form of RbTe, in space group Pbam."]}, "run_times": {"this_property": ["r²SCAN+rVV10 single point with band energies, 4 runs (4 atoms, 72 k-points): from 3 s (bands at 1 k-point) to 15 s (bands at 254 k-points) on 4 vCPUs (AMD EPYC), summing to 42 s.", "r²SCAN+rVV10 single point with band energies, 2 runs (4 atoms, 72 k-points, bands at 320 k-points): 6 to 8 s each on 16 vCPUs (AMD EPYC).", "BoltzTraP2, band interpolation and Boltzmann transport (4 atoms, 3 bands, 536 irreducible k-points): 4 s on 4 vCPUs (AMD EPYC).", "Together these used 6.8 vCPU-minutes."]}}